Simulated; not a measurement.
{"formula": "TaTe2", "space_group": "P-6m2", "property": "magnetic ground state among collinear orders", "method": {"name": "r²SCAN+rVV10", "program": "dft", "known_error": "On metals with no moment on V to Ni or in an f shell in our tests, it told rightly whether a magnet has a net moment or is an antiferromagnet in 4 of 7, gave moments to 7 of 18 that have no magnetic order, and made weak magnets' moments several times too large. Its competing phases and elements may have used any of our builds. Put on one zero, their energies agreed within 0.13 meV per atom in nine of ten, but about one magnetic run in fifty ended in another state."}, "notes": ["The moments are spins alone, and a site's is that within a sphere whose radius is about 0.4 of its atom's shortest bond.", "A label such as Ta1 counts that element's sites, in the structure's order.", "The values with spin–orbit coupling rest on a further run, with no atom moved and the spins started along c. All the others leave it out.", "The magnetic orders were compared without spin–orbit coupling, which is strong on Ta, and can change which is lowest.", "r²SCAN+rVV10 can give a metal moments that are too large, or that the real one lacks, and can choose the wrong order."], "caution": "Some of these results are doubtful; see the notes after them.", "structure": {"cell": {"a": 3.692, "c": 28.048}, "sites": [["Ta", "1a", 0, 0, 0], ["Ta", "1d", "1/3", "2/3", 0.5], ["Ta", "2g", 0, 0, 0.2494], ["Te", "2g", 0, 0, 0.4352], ["Te", "2h", "1/3", "2/3", 0.0646], ["Te", "2i", "2/3", "1/3", 0.185], ["Te", "2i", "2/3", "1/3", 0.3143]], "relaxed_in": "r²SCAN+rVV10", "starting_structure": "a calculated one from the Open Quantum Materials Database"}, "values": {"magnetic_order": "ferromagnetic", "kind_of_order_is_decided_in_this_method": false, "net_moment_μB_per_formula_unit": 0.74, "magnetisation_T": 0.1, "site_moments_μB": {"Ta1": 0.4, "Ta2": 0.47, "Ta3": 0.44}, "spin_polarisation_at_fermi_level_percent": -17, "with_spin_orbit": {"sizes_of_spin_moments_μB": {"Ta": {"from": 0.12, "to": 0.4}}, "net_spin_moment_μB_per_formula_unit": 0.55}, "without_it_on_the_same_k_points": {"sizes_of_spin_moments_μB": {"Ta": 0.41}, "net_spin_moment_μB_per_formula_unit": 0.7}, "list_of_orders": [{"order": "spins opposed in all of the Ta1–Ta3 pairs at 7.01 Å and none of the Ta2–Ta3 pairs at 7.35 Å", "energy_meV_per_magnetic_atom": -1.3}, {"order": "spins opposed in all of the Ta1–Ta3 pairs at 7.01 Å and all of the Ta2–Ta3 pairs at 7.35 Å", "energy_meV_per_magnetic_atom": -1.2}, {"order": "spins opposed in half of the Ta1–Ta3 pairs at 7.01 Å and half of the Ta2–Ta3 pairs at 7.35 Å", "energy_meV_per_magnetic_atom": -0.2}, {"order": "parallel spins", "energy_meV_per_magnetic_atom": 0}]}, "ground_state": {"method": "r²SCAN+rVV10", "program": "dft", "energy_above_hull_meV_per_atom": 24}, "notes_on_the_results": {"notes": ["By their coarse meshes of k-points, the list's energies can be several meV off.", "The polarisation is averaged over about 0.1 eV, and is negative since it favours the minority spin.", "The crystal lies 24 meV per atom above another structure of this formula, one from the Materials Project in space group C2/m.", "The magnetic order is undecided, since the lowest states are too close to rank with confidence. One of them has opposed spins and no net moment, and the values are for another.", "This is the lowest state found from ten collinear starts. The list's distances and energies, per Ta, are from rougher runs with fewer k-points, on the structure relaxed from parallel spins. With the two compared states relaxed and with the full k-points, the best other state lies 0.7 meV per Ta higher. The list leaves out further states, from +0.8 up.", "The Ta ions lie on a symmetry axis and, by a rough count from the net moment, may have their d level partly filled, and no run started from a Jahn–Teller distortion that alternates from ion to ion. So r²SCAN+rVV10 could have missed a gap that needs such a distortion, or an order of the orbitals or charges.", "Spin–orbit coupling takes the ground state's density of states at the Fermi level from 0.47 to 0.58 per eV per atom."]}}